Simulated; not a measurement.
{"formula": "LaSc3Te6", "space_group": "P2_1/m", "property": "spin–orbit splittings at the band edges", "method": {"name": "r²SCAN with spin–orbit coupling", "program": "dft", "known_error": "In our tests on 11 semiconductors with no atom heavier than tellurium, r²SCAN's split-off energies were typically 5% under the measured ones (in Carrier and Wei, arXiv:cond-mat/0403409), while its gaps are usually too narrow, and its spin splittings have had only one test against measurement (Sakano et al., arXiv:1205.3005)."}, "notes": ["The bands, and so the gap, were made self-consistent with spin–orbit coupling, with no atom moved.", "The crystal has an inversion, which with time reversal keeps every level twofold, so no band's spins are split.", "Coordinates of k are in the reciprocal axes of the conventional cell.", "The remaining notes are on the crystal's structure and ground state.", "The ground state's band edges weren't searched for again with spin–orbit coupling, so its gap with that may be too wide. The ground state's two gaps alone don't show whether spin–orbit coupling has inverted the bands."], "caution": "Some of these results are doubtful; see the notes after them.", "structure": {"cell": {"a": 12.098, "b": 4.25, "c": 12.357, "beta": 109.42}, "sites": [["La", "2e", 0.0519, 0.25, 0.2021], ["Sc", "2e", 0.1568, 0.25, 0.5864], ["Sc", "2e", 0.4434, 0.25, 0.3394], ["Sc", "2e", 0.68, 0.25, 0.001], ["Te", "2e", 0.1259, 0.25, 0.9681], ["Te", "2e", 0.3885, 0.25, 0.5574], ["Te", "2e", 0.4799, 0.25, 0.116], ["Te", "2e", 0.7264, 0.25, 0.77], ["Te", "2e", 0.7962, 0.25, 0.2514], ["Te", "2e", 0.9162, 0.25, 0.5868]], "relaxed_in": "r²SCAN+rVV10", "starting_structure": "a calculated one from the Alexandria database"}, "values": {"r²SCAN_gap_without_the_coupling_eV": 0.24, "r²SCAN_gap_with_the_coupling_eV": 0.13, "valence_top_at": "near k = (0.1, 0, 0.02)", "conduction_bottom_at": "near k = (0.23, 0, −0.15)", "valence_spin_splitting_meV": 0, "valence_spin_splitting_coefficient_α_eV_Å": 0, "conduction_spin_splitting_meV": 0, "conduction_spin_splitting_coefficient_α_eV_Å": 0}, "ground_state": {"method": "r²SCAN+rVV10", "program": "dft", "energy_above_hull_meV_per_atom": 32, "magnetic_order": "none"}, "notes_on_the_results": {"notes": ["In so narrow a gap the coupling may have inverted the bands, which this calculation doesn't check.", "Without the coupling, the valence edge at Γ has three levels within 426 meV. With it, the second pair of levels there lies 277 meV lower than the first, and the third 801 meV lower. The closest fit to one threefold level has a split-off energy of 588 meV. That doesn't count as a value, since levels so far apart may be unrelated, and fit by chance.", "Without the coupling, the conduction edge isn't a threefold level that lies clear of the other bands, so it gets no split-off energy.", "The remaining notes are on the crystal's structure and ground state.", "In r²SCAN+rVV10, a gap as narrow as this crystal's is often half the real one, or less."]}, "run_times": {"this_property": ["r²SCAN single point (20 atoms, 18 k-points): 20 s on 4 vCPUs (AMD EPYC).", "r²SCAN single point (20 atoms, 81 k-points): 21 s on 16 vCPUs (AMD EPYC).", "r²SCAN single point with band energies, 3 runs (20 atoms, 48 k-points): from 7 s (bands at 15 k-points) to 32 s (bands at 81 k-points) on 16 vCPUs (AMD EPYC), summing to 53 s.", "r²SCAN+SOC single point with band energies (20 atoms, 32 k-points, with a search for the band edges over many further k-points): 45 s on 16 vCPUs (AMD EPYC).", "Together these used 33 vCPU-minutes."]}}